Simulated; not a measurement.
{"formula": "C22H28I4N4O2PtS2", "space_group": "P-1", "property": "relaxed structure and formation energy", "method": {"name": "r²SCAN+rVV10", "program": "dft", "known_error": "On molecular and organic crystals with hydrogen in our tests, none with a Hubbard U, it put 14 formation energies 0.1 eV per atom below their measured enthalpies, and made volumes 5% too small, on average. Its competing phases and elements may have used any of our builds. Put on one zero, their energies agreed within 0.13 meV per atom in nine of ten, but about one magnetic run in fifty ended in another state."}, "notes": ["The values with spin–orbit coupling rest on a further run, with no atom moved. All the others leave it out.", "The hull is built from a list of measured and predicted phases of these elements, in the same method. Most of those were relaxed by a learned potential and then loosely by DFT, which in a few left the potential's cell as it was.", "In our tests the cohesive energies of 22 transition metals missed by 0.4 eV per atom on average, and a compound carries its elements' errors in proportion.", "The formation energy leaves out zero-point energy, which matters with so much hydrogen, and in our tests those of compounds rich in N–H bonds lay 0.06 to 0.19 eV per atom below their measured enthalpies.", "The cohesive energy is relative to free atoms, and not to free molecules.", "An organic compound can lie far above the hull and still keep, since its bonds change only over high barriers.", "The groups are judged by their atoms' distances, and leave out bonds to metals.", "A label such as N1 counts that element's sites, in the structure's order.", "Our list of phases has no other structure of this formula, so none was compared.", "With spin–orbit coupling a gap in r²SCAN+rVV10 is usually too narrow, so it needn't be nearer the real one than the gap without."], "caution": "Some of these results are doubtful; see the notes after them.", "values": {"formation_energy_eV_per_atom": -0.167, "energy_above_hull_meV_per_atom": 187, "cohesive_energy_eV_per_atom": 4.58, "band_gap_eV": 1.74, "gap_is_direct": false, "least_direct_gap_eV": 1.94, "density_g_per_cm3": 2.57, "volume_Å3_per_atom": 11.75, "magnetic_order": "none", "formation_energy_with_spin_orbit_eV_per_atom": -0.164, "band_gap_with_spin_orbit_eV": 1.58, "least_direct_gap_with_spin_orbit_eV": 1.78, "covalent_groups_of_non_metals_per_formula_unit": {"C11H14N2OS": 2, "I2": 1}, "dimensions_of_bonding": 0, "is_polar": false, "nearest_neighbours_Å": {"N–H": 1.01, "H–C": 1.08, "C–O": 1.23, "N–C": 1.32, "C–C": 1.38, "C–S": 1.7, "Pt–S": 2.31, "Pt–I": 2.61, "I–I": 2.82}, "neighbours": {"N1 and N2": "1 H at 1.01 to 1.02 Å and 2 C at 1.32 to 1.45 Å (C–N–C 124 to 126°)", "H1": "1 N at 1.02 Å, facing 1 O at 1.77 Å (N–H···O 135°)", "H2, H3, H4, H6, H7, H8, H9, H10, H11, H12, H13 and H14": "1 C at 1.08 to 1.10 Å", "H5": "1 N at 1.01 Å, facing 1 I at 3.01 Å (N–H···I 122°)", "Pt": "2 S at 2.31 Å (180° apart) and 2 I at 2.61 Å [PtS₂I₂ square]", "C1": "2 N at 1.32 and 1.38 Å (119° apart) and 1 S at 1.70 Å", "C2": "3 H at 1.09 Å and 1 C at 1.52 Å", "C3": "2 H at 1.09 Å (107° apart), 1 N at 1.45 Å and 1 C at 1.52 Å (N–C–C 110°)", "C4": "2 H at 1.09 and 1.10 Å (106° apart) and 2 C at 1.52 Å (C–C–C 113°)", "C5": "1 O at 1.23 Å, 1 N at 1.39 Å and 1 C at 1.48 Å", "C6": "3 C (2 at 1.40 and 1 at 1.48 Å)", "C7, C8, C9, C10 and C11": "1 H at 1.08 to 1.09 Å and 2 C at 1.38 to 1.40 Å (C–C–C 120°)", "O": "1 C at 1.23 Å", "S": "1 C at 1.70 Å and 1 Pt at 2.31 Å (C–S–Pt 112°)", "I1": "1 Pt at 2.61 Å and 1 I at 3.36 Å (Pt–I–I 119°)", "I2": "2 I at 2.82 and 3.36 Å (174° apart)"}, "lowest_mixture_of_other_formulas": [{"formula": "NH4I", "space_group": "P4/nmm", "share_of_atoms": 0.381, "formation_energy_eV_per_atom": -0.499, "structure_is_from": "the Materials Project"}, {"formula": "C", "share_of_atoms": 0.318}, {"formula": "CH4", "space_group": "I-43m", "share_of_atoms": 0.159, "formation_energy_eV_per_atom": -0.258, "structure_is_from": "the Materials Project"}, {"formula": "H2O", "space_group": "R-3", "share_of_atoms": 0.095, "formation_energy_eV_per_atom": -1.067, "structure_is_from": "the Materials Project"}, {"formula": "PtS2", "space_group": "P-3m1", "share_of_atoms": 0.048, "formation_energy_eV_per_atom": -0.444, "structure_is_from": "the Materials Project"}], "energy_above_that_mixture_meV_per_atom": 187}, "structure": {"cell": {"a": 8.438, "b": 9.267, "c": 9.941, "alpha": 76.25, "beta": 78.73, "gamma": 85.98}, "sites": [["N", "2i", 0.0126, 0.6704, 0.7187], ["N", "2i", 0.1026, 0.0944, 0.2844], ["H", "2i", 0.0333, 0.3186, 0.3711], ["H", "2i", 0.0448, 0.4924, 0.8848], ["H", "2i", 0.0577, 0.7122, 0.371], ["H", "2i", 0.1235, 0.6793, 0.2005], ["H", "2i", 0.1204, 0.0107, 0.2329], ["H", "2i", 0.1443, 0.5386, 0.3497], ["H", "2i", 0.1636, 0.468, 0.5801], ["H", "2i", 0.1782, 0.3278, 0.7308], ["H", "2i", 0.2245, 0.5674, 0.7763], ["H", "2i", 0.2687, 1.0031, 0.6431], ["H", "2i", 0.3124, 0.8726, 0.2495], ["H", "2i", 0.4431, 0.7884, 0.7277], ["H", "2i", 0.446, 0.382, 0.4285], ["H", "2i", 0.486, 0.6623, 0.3326], ["Pt", "1a", 0, 0, 0], ["C", "2i", 0.0145, 0.2142, 0.2233], ["C", "2i", 0.0647, 0.6296, 0.3082], ["C", "2i", 0.1019, 0.5371, 0.7752], ["C", "2i", 0.1035, 0.4225, 0.6886], ["C", "2i", 0.1724, 0.0839, 0.4019], ["C", "2i", 0.2742, 0.9504, 0.4433], ["C", "2i", 0.3145, 0.926, 0.5772], ["C", "2i", 0.3362, 0.8541, 0.3558], ["C", "2i", 0.4132, 0.8064, 0.6236], ["C", "2i", 0.436, 0.7346, 0.4025], ["C", "2i", 0.4744, 0.7104, 0.536], ["O", "2i", 0.1492, 0.1812, 0.4692], ["S", "2i", 0.0636, 0.7835, 0.9229], ["I", "2i", 0.3079, 0.0539, 0.9368], ["I", "2i", 0.4318, 0.3696, 0.9885]], "relaxed_in": "r²SCAN+rVV10", "before_relaxation": {"source": "a measured one from the Crystallography Open Database", "space_group": "P-1", "cell": {"a": 8.513, "b": 9.4, "c": 10.064, "alpha": 77, "beta": 80.7, "gamma": 86.19}, "sites": [["N", "2i", 0.0083, 0.6717, 0.7246], ["N", "2i", 0.1064, 0.0968, 0.2788], ["H", "2i", 0.0307, 0.325, 0.352], ["H", "2i", 0.0489, 0.4985, 0.8765], ["H", "2i", 0.0493, 0.7013, 0.3637], ["H", "2i", 0.11, 0.6679, 0.2144], ["H", "2i", 0.1224, 0.0225, 0.2379], ["H", "2i", 0.1274, 0.5446, 0.3501], ["H", "2i", 0.1497, 0.4714, 0.5978], ["H", "2i", 0.1704, 0.3436, 0.7292], ["H", "2i", 0.2087, 0.5659, 0.7831], ["H", "2i", 0.2686, 0.9883, 0.6336], ["H", "2i", 0.3156, 0.8796, 0.2614], ["H", "2i", 0.4303, 0.7873, 0.7121], ["H", "2i", 0.4635, 0.3657, 0.4347], ["H", "2i", 0.4794, 0.6798, 0.3408], ["Pt", "1a", 0, 0, 0], ["C", "2i", 0.0178, 0.2148, 0.2179], ["C", "2i", 0.0604, 0.6262, 0.3089], ["C", "2i", 0.0984, 0.5402, 0.7808], ["C", "2i", 0.1015, 0.4279, 0.6935], ["C", "2i", 0.1724, 0.0842, 0.3984], ["C", "2i", 0.2742, 0.9523, 0.4402], ["C", "2i", 0.3105, 0.925, 0.5741], ["C", "2i", 0.3384, 0.861, 0.3532], ["C", "2i", 0.407, 0.8064, 0.6204], ["C", "2i", 0.4358, 0.7426, 0.4003], ["C", "2i", 0.4697, 0.7157, 0.5334], ["O", "2i", 0.146, 0.1774, 0.4672], ["S", "2i", 0.0605, 0.784, 0.9275], ["I", "2i", 0.3018, 0.0526, 0.9391], ["I", "2i", 0.4355, 0.372, 0.9905]]}}, "measured": ["Measured at 193 K: a = 8.513 Å, b = 9.400 Å, c = 10.064 Å, α = 77.00°, β = 80.70° and γ = 86.19° (Westra et al., Dalton transactions, 2005; COD 7008500). The relaxed volume is 4.4% smaller. In the measured cell, the relaxed fractional coordinates put every atom but H within 0.08 Å of its measured place, and every H within 0.22 Å. A measured place of H is often rough, above all where it was found with X-rays, which hardly see H and put it too near the atom that it is bonded to."], "notes_on_the_results": {"notes": ["DFT reaches this structure both by itself and after a learned potential has taken the relaxation's first steps. No distortion of lower symmetry was looked for, except any that an order of spins or orbitals brings, so the crystal may be unstable against one.", "The strongest bonds, judged by their lengths, form separate PtC₂₂O₂N₄H₂₈S₂I₂ and I₂ groups, and the shortest contact between those is H–H at 2.26 Å. That joins two of one kind of part, and not parts of different kinds. Between atoms other than H it is C–C at 3.23 Å.", "The formation energy is relative to N₂ molecules, H₂ molecules, fcc Pt, graphite, O₂ molecules, orthorhombic S₈ and solid I₂.", "No moments survive from a start with parallel spins.", "The band gap is indirect, from the zone-boundary point k = (0.5, 0.5, 0.5) to the zone-boundary point k = (0, 0.5, 0). The least direct gap lies at the zone-boundary point k = (0.5, 0.5, 0.5). Here k is in the reciprocal axes of the conventional cell.", "In our tests on crystals of molecules, so narrow a gap in r²SCAN+rVV10 was typically 25 to 40% narrower than HSE06's."]}, "run_times": {"relaxation_and_ground_state": ["The learned potential PET-MAD, first guess at the structure, which DFT may not use (63 atoms): 50 s on 4 vCPUs (AMD EPYC).", "r²SCAN+rVV10 single point, 3 runs (63 atoms): from 11 s (12 k-points) to 30 s (18 k-points, spin-polarised) on 16 vCPUs (AMD EPYC), summing to 58 s.", "r²SCAN+rVV10 relaxation, 4 runs (63 atoms): from 17 s (18 k-points, 2 steps) to 61 s (18 k-points, 16 steps) on 16 vCPUs, summing to 2.5 min.", "r²SCAN+rVV10 single point with band energies, 3 runs (63 atoms, 18 k-points): from 13 s (bands at 15 k-points) to 50 s (bands at 96 k-points) on 16 vCPUs (AMD EPYC), summing to 98 s.", "r²SCAN+rVV10+SOC single point with band energies, 2 runs (63 atoms, 12 k-points): 33 s (bands at 13 k-points) and 48 s (with a search for the band edges over many further k-points) on 16 vCPUs (AMD EPYC).", "Together these used 1.8 vCPU-hours."]}}